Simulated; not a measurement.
{"material": "amorphous SiO₂/largely crystalline HfO₂ with an oxide layer of 50% Dy and 50% Ge", "family": "dipole layers between amorphous silica and largely crystalline hafnia", "design": {"dopant": "Ge", "codopant": "Dy", "share": 50}, "added_cations_1e14_per_cm2": {"Dy": 3.63, "Ge": 3.63}, "method": "Learned potentials made this structure. NEP89 quenched the two films, and PET-MAD relaxed them, and then, with every mass set to 25 u, melted the middle of the stack at 5000 K, held it at 3200 K for 4.5 ps, cooled it to 1400 K in 9 ps and then to 100 K, and relaxed it. r²SCAN in our DFT code at 500 eV (PAW, Γ point, dipole correction) then relaxed it for up to 12 steps, towards 0.12 eV/Å. Atoms tagged 0 stayed where the potentials put them, and those tagged 2 moved as one body. The undoped stacks' and crystalline oxides' values were calculated beforehand in our DFT code, with the same PAW files. A threshold shift is the vacuum step of a blank, which is the same stack with a layer of HfO₂, less this stack's. The learned potential is poor for open 4f shells, so it melted Y in place of Dy, and only the DFT relaxation tells the two apart. There Dy is trivalent, with its 4f electrons held in the core, so their levels are left out of the gap.", "check_against_measurements": "This method missed its check: for six elements, differences between mean shifts were 0.32 V off, where 0.25 was allowed and predicting no change gives 0.44. That supports a large change's direction, and not its size. The other quantities are unchecked. Measured with Dy alone, in other stacks: about −0.25 V from a 1 nm cap, of which an unknown share reached the interface (Van Elshocht et al., Journal of Vacuum Science and Technology B 27, 209, 2009). No measured shift was compared for Ge.", "limits": "There is no silicon channel, gate metal or fixed charge, and the layer was put at the interface by hand. The potentials have no explicit long-range electrostatics. PET-MAD's energies favour large dipoles more than r²SCAN's do, so it probably exaggerates differences between layers. The slab's free faces can set its gap. The melt's height is fixed by an assumed volume for each oxide, which the added thickness mostly repeats.", "note": "This is one small glass. Its step scatters from glass to glass by 0.6 to 1.2 V, depending on the layer, so only the mean of many is a prediction. A state's shares are as our DFT code divides it among the atoms, and another division would give other shares.", "caution": "Some of these results are doubtful; see the notes after them.", "zero_of_the_shifts": "The blank only adds HfO₂ to HfO₂, which should shift nothing, yet its vacuum step lies 0.26 ± 0.05 V from that of the stack with no layer, for an unknown cause. So the zero of these shifts is unsure by about that much, and those from the blank were mostly more negative than the measured ones. This layer's mean shift is negative from the blank and positive from the stack with no layer, so the calculation doesn't show which way it moves a threshold.", "threshold_shift_of_all_cells_V": {"mean": -0.188, "standard_error": 0.068, "cells": 127, "mean_from_the_stack_with_no_layer": 0.074}, "r2SCAN": {"vacuum_step_hafnia_less_silica_eV": -0.826, "slab_gap_eV": 3.551, "highest_filled_state_shares": {"O": 0.95, "Si": 0.0, "Hf": 0.05, "Dy": 0.0, "Ge": 0.0}, "lowest_empty_state_shares": {"O": 0.59, "Si": 0.01, "Hf": 0.08, "Dy": 0.06, "Ge": 0.27}, "threshold_shift_V": -1.032, "largest_force_left_eV_per_angstrom": 0.125, "dopants": {"Dy": {"effective_coordination_number": 5.08, "oxygen_bond_angstrom": 2.243, "share_of_its_oxygens_on_Si": 0.33, "share_of_its_oxygens_on_Hf": 0.53}, "Ge": {"effective_coordination_number": 4.15, "oxygen_bond_angstrom": 1.787, "share_of_its_oxygens_on_Si": 0.0, "share_of_its_oxygens_on_Hf": 0.73}}, "Si_O_Si_bridges": 44, "oxygens_on_one_Si": 8, "O_O_bonds": 0}, "structure_from_the_learned_potentials": {"cell_angstrom": [10.5, 10.5, 29.0], "elements": "O O Si O Si O O O O O Si Si O O O O O O O Si O O Si O O O O O Si O O O O Si O Si O Si O O Si O O O Si O O O Si O Si Si Si Si Si O O O O O O O O O Si Si Si Si O Si O Si Hf O O O Hf Hf O O O O O O Hf Hf O O O O O O O O O O O O O O O Hf Hf O O Hf Hf O O Hf Hf O O O Hf O O Hf Hf Hf O Hf O O O O O Hf O O Hf Hf O Hf O O O O Hf Hf O O Hf Hf Dy O Dy O Ge O Ge Ge O O O Dy O O O O O Dy O O O Ge", "tags": "0001001101111000001110110011010100000101011001001011111111001111100000001122122121212221211112212222221121111222212211221121211222112111121211121111111111111111111111", "positions_angstrom": [[3.497, 2.172, 6.168], [4.709, 10.22, 8.495], [0.591, 2.062, 8.53], [7.452, 2.555, 9.264], [2.102, 1.363, 6.178], [1.678, 7.81, 5.071], [0.766, 1.949, 10.129], [2.506, 2.895, 11.799], [9.574, 1.588, 8.187], [8.493, 0.408, 10.436], [6.964, 4.038, 9.604], [0.264, 6.059, 12.093], [5.537, 4.048, 10.433], [1.025, 2.388, 5.513], [9.637, 4.157, 6.261], [4.038, 8.484, 5.723], [7.383, 0.137, 8.137], [5.687, 0.768, 6.328], [5.256, 8.252, 10.231], [4.897, 5.294, 11.199], [10.303, 6.39, 10.53], [10.448, 8.305, 8.804], [4.57, 1.049, 9.512], [8.046, 4.789, 10.512], [1.365, 6.654, 7.451], [8.922, 6.267, 7.882], [7.948, 7.538, 9.811], [2.408, 8.073, 9.722], [2.509, 8.99, 5.829], [7.226, 8.845, 11.822], [2.26, 10.498, 5.303], [3.116, 0.955, 10.145], [4.19, 7.248, 8.099], [8.236, 1.189, 9.006], [9.948, 6.637, 5.536], [6.011, 10.142, 7.47], [7.526, 5.428, 5.842], [3.925, 7.519, 9.632], [5.747, 3.474, 6.243], [6.939, 3.132, 12.492], [4.978, 2.168, 6.783], [0.945, 2.768, 19.413], [1.674, 5.274, 12.392], [4.911, 2.234, 8.426], [9.001, 5.64, 6.39], [7.481, 6.246, 13.992], [5.216, 6.1, 6.203], [1.629, 1.094, 7.727], [2.756, 4.122, 12.797], [0.963, 3.523, 7.89], [4.403, 2.793, 14.746], [9.419, 7.052, 9.254], [6.023, 1.811, 12.31], [1.965, 1.497, 11.163], [6.691, 7.746, 10.797], [3.815, 6.089, 10.361], [4.234, 4.817, 12.561], [0.481, 1.925, 16.249], [6.573, 4.87, 8.296], [2.074, 9.091, 7.381], [7.108, 0.65, 12.767], [4.835, 1.937, 13.379], [9.3, 9.99, 12.882], [1.582, 0.404, 12.25], [8.115, 10.215, 11.834], [6.244, 4.941, 6.689], [4.938, 7.596, 6.731], [1.471, 7.997, 8.377], [6.199, 8.6, 7.003], [1.042, 6.544, 5.852], [1.518, 5.007, 5.568], [0.704, 3.779, 6.288], [9.884, 9.185, 19.805], [6.483, 2.12, 18.093], [6.272, 6.518, 22.114], [9.772, 3.994, 21.924], [6.098, 3.651, 19.77], [8.022, 5.402, 22.406], [8.018, 9.281, 23.86], [8.104, 10.46, 20.328], [6.272, 3.993, 21.922], [9.396, 0.298, 18.229], [2.772, 6.517, 22.116], [8.171, 6.461, 16.58], [4.521, 5.403, 22.406], [1.02, 0.155, 22.392], [8.025, 6.842, 23.926], [7.92, 5.133, 20.196], [9.771, 1.274, 22.106], [2.727, 5.148, 18.425], [2.559, 7.676, 18.022], [4.158, 9.637, 17.333], [4.696, 5.199, 20.224], [4.519, 9.282, 23.864], [4.522, 6.842, 23.929], [1.022, 5.159, 20.362], [6.269, 9.245, 21.911], [4.52, 4.028, 23.875], [9.772, 6.52, 22.104], [4.52, 1.586, 23.921], [9.772, 9.248, 21.909], [6.272, 7.992, 23.497], [4.452, 6.344, 18.512], [4.479, 10.286, 20.245], [2.772, 9.243, 21.91], [8.176, 6.551, 18.659], [9.737, 3.746, 19.78], [8.967, 3.099, 17.751], [4.352, 2.699, 19.69], [1.021, 5.402, 22.405], [9.772, 7.99, 23.491], [1.022, 4.029, 23.877], [1.021, 1.586, 23.923], [8.036, 8.02, 20.028], [2.772, 7.991, 23.497], [2.771, 1.269, 22.105], [9.894, 7.769, 18.307], [2.652, 3.695, 19.836], [9.772, 2.736, 23.504], [6.271, 2.735, 23.503], [9.857, 5.296, 18.518], [5.574, 0.436, 16.761], [8.02, 4.028, 23.879], [4.321, 7.841, 19.827], [2.77, 3.993, 21.921], [6.711, 10.216, 18.33], [8.722, 3.85, 15.312], [4.52, 0.153, 22.39], [1.017, 6.841, 23.926], [6.271, 1.27, 22.108], [7.064, 3.45, 16.53], [2.683, 9.332, 19.665], [8.021, 1.586, 23.925], [1.011, 6.456, 18.781], [1.022, 10.417, 20.323], [4.323, 6.989, 16.371], [6.275, 7.406, 18.247], [1.02, 9.281, 23.863], [7.707, 4.914, 12.505], [8.021, 0.156, 22.391], [10.153, 9.985, 15.556], [1.136, 7.923, 20.127], [6.103, 8.925, 19.817], [2.771, 2.735, 23.5], [9.554, 6.027, 14.971], [5.57, 3.842, 15.228], [0.88, 9.428, 13.639], [2.352, 8.744, 15.08], [3.196, 8.405, 16.517], [0.526, 4.884, 16.116], [0.269, 0.334, 17.014], [7.841, 1.074, 18.941], [6.199, 6.322, 11.566], [5.56, 1.257, 10.828], [6.47, 9.44, 15.564], [6.38, 7.244, 15.737], [0.221, 7.331, 13.11], [1.536, 10.016, 17.816], [6.185, 4.746, 17.992], [2.991, 3.551, 14.308], [9.663, 5.038, 12.784], [8.156, 0.034, 14.777], [7.119, 1.55, 15.77], [4.249, 1.692, 15.913], [8.004, 2.527, 20.013], [10.127, 3.448, 16.445]]}, "structure_after_r2SCAN": {"cell_angstrom": [10.5, 10.5, 29.0], "elements": "O O Si O Si O O O O O Si Si O O O O O O O Si O O Si O O O O O Si O O O O Si O Si O Si O O Si O O O Si O O O Si O Si Si Si Si Si O O O O O O O O O Si Si Si Si O Si O Si Hf O O O Hf Hf O O O O O O Hf Hf O O O O O O O O O O O O O O O Hf Hf O O Hf Hf O O Hf Hf O O O Hf O O Hf Hf Hf O Hf O O O O O Hf O O Hf Hf O Hf O O O O Hf Hf O O Hf Hf Dy O Dy O Ge O Ge Ge O O O Dy O O O O O Dy O O O Ge", "tags": "0001001101111000001110110011010100000101011001001011111111001111100000001122122121212221211112212222221121111222212211221121211222112111121211121111111111111111111111", "positions_angstrom": [[3.497, 2.172, 6.168], [4.709, 10.22, 8.495], [0.591, 2.062, 8.53], [7.448, 2.556, 9.243], [2.102, 1.363, 6.178], [1.678, 7.81, 5.071], [0.738, 1.963, 10.12], [2.526, 3.03, 11.605], [9.574, 1.588, 8.187], [8.472, 0.403, 10.423], [6.945, 4.025, 9.616], [0.217, 6.082, 12.016], [5.494, 4.025, 10.391], [1.025, 2.388, 5.513], [9.637, 4.157, 6.261], [4.038, 8.484, 5.723], [7.383, 0.137, 8.137], [5.687, 0.768, 6.328], [5.238, 8.247, 10.237], [4.886, 5.28, 11.166], [10.28, 6.346, 10.448], [10.448, 8.305, 8.804], [4.561, 1.044, 9.495], [8.022, 4.74, 10.562], [1.365, 6.654, 7.451], [8.922, 6.267, 7.882], [7.932, 7.537, 9.786], [2.405, 8.076, 9.72], [2.509, 8.99, 5.829], [7.213, 8.825, 11.799], [2.26, 10.498, 5.303], [3.101, 0.975, 10.104], [4.19, 7.248, 8.099], [8.236, 1.189, 9.006], [9.948, 6.637, 5.536], [6.011, 10.142, 7.47], [7.526, 5.428, 5.842], [3.919, 7.51, 9.632], [5.747, 3.474, 6.243], [6.837, 3.094, 12.43], [4.978, 2.168, 6.783], [0.732, 2.682, 18.954], [1.651, 5.366, 12.301], [4.911, 2.234, 8.426], [9.001, 5.64, 6.39], [7.451, 6.372, 13.809], [5.216, 6.1, 6.203], [1.629, 1.094, 7.727], [2.705, 4.197, 12.687], [0.963, 3.523, 7.89], [4.242, 2.774, 14.578], [9.401, 7.065, 9.232], [5.971, 1.757, 12.271], [1.983, 1.582, 11.116], [6.677, 7.718, 10.786], [3.804, 6.067, 10.317], [4.2, 4.862, 12.536], [-0.025, 1.815, 15.728], [6.573, 4.87, 8.296], [2.074, 9.091, 7.381], [7.079, 0.634, 12.749], [4.701, 1.881, 13.245], [9.307, 10.039, 12.807], [1.616, 0.549, 12.252], [8.07, 10.205, 11.814], [6.244, 4.941, 6.689], [4.938, 7.596, 6.731], [1.471, 7.997, 8.377], [6.199, 8.6, 7.003], [1.042, 6.544, 5.852], [1.518, 5.007, 5.568], [0.704, 3.779, 6.288], [9.57, 9.028, 19.429], [6.355, 2.122, 17.753], [5.999, 6.374, 21.735], [9.499, 3.851, 21.546], [5.853, 3.488, 19.453], [7.748, 5.258, 22.028], [7.744, 9.137, 23.481], [7.884, 10.344, 19.936], [5.999, 3.849, 21.544], [9.2, 0.216, 17.796], [2.498, 6.373, 21.737], [7.756, 6.006, 16.325], [4.248, 5.259, 22.027], [0.747, 0.011, 22.013], [7.752, 6.698, 23.548], [7.645, 5.0, 19.845], [9.498, 1.13, 21.727], [2.516, 5.097, 18.023], [2.206, 7.738, 17.461], [4.347, 9.3, 16.366], [4.392, 5.045, 19.884], [4.246, 9.138, 23.485], [4.248, 6.698, 23.551], [0.818, 5.044, 19.968], [5.995, 9.102, 21.532], [4.246, 3.884, 23.497], [9.498, 6.376, 21.726], [4.246, 1.443, 23.542], [9.498, 9.104, 21.53], [5.999, 7.848, 23.118], [4.304, 6.135, 18.123], [4.197, 10.152, 19.838], [2.498, 9.099, 21.531], [7.914, 6.406, 18.36], [9.55, 3.648, 19.417], [8.77, 3.131, 17.358], [4.108, 2.566, 19.335], [0.747, 5.259, 22.026], [9.498, 7.846, 23.113], [0.749, 3.885, 23.498], [0.748, 1.442, 23.544], [7.774, 7.897, 19.695], [2.498, 7.848, 23.118], [2.497, 1.125, 21.726], [9.591, 7.684, 17.832], [2.438, 3.616, 19.446], [9.498, 2.592, 23.126], [5.998, 2.591, 23.124], [9.623, 5.259, 18.242], [5.557, 0.404, 16.3], [7.747, 3.884, 23.5], [4.051, 7.733, 19.316], [2.496, 3.849, 21.542], [6.42, 10.211, 18.019], [8.548, 3.897, 14.843], [4.246, 0.009, 22.012], [0.743, 6.697, 23.548], [5.998, 1.126, 21.73], [6.901, 3.592, 16.228], [2.391, 9.25, 19.287], [7.748, 1.442, 23.546], [0.806, 6.352, 18.33], [0.692, 10.265, 19.934], [4.205, 6.639, 16.024], [6.086, 7.372, 17.863], [0.746, 9.137, 23.484], [7.717, 4.826, 12.563], [7.748, 0.012, 22.012], [10.34, 9.809, 15.391], [0.867, 7.802, 19.666], [5.82, 8.834, 19.427], [2.498, 2.591, 23.122], [9.421, 6.213, 14.827], [5.376, 3.877, 14.985], [0.892, 9.412, 13.419], [2.39, 8.359, 14.506], [3.136, 8.088, 15.994], [0.329, 4.908, 15.893], [0.252, 0.348, 16.782], [7.647, 1.006, 18.588], [6.184, 6.289, 11.509], [5.564, 1.19, 10.784], [6.843, 9.511, 15.313], [6.234, 7.397, 15.529], [0.072, 7.384, 12.965], [1.694, 10.366, 17.548], [5.885, 4.686, 17.764], [2.827, 3.525, 14.163], [9.67, 5.062, 12.759], [8.423, 0.316, 14.711], [6.956, 1.686, 15.426], [4.099, 1.696, 15.758], [7.847, 2.414, 19.687], [9.886, 3.466, 16.023]]}, "notes_on_the_results": {"known_limit": "Where our DFT code holds a lanthanide's 4f shell in the core, it uses pslibrary's PAW files with an added f projector. That projector was set by agreement with VASP, so a repeat in VASP isn't wholly independent. "}, "run_times": ["melt and quench of 2 cells with the learned potential PET-MAD, 64 runs (166 atoms): 1,964 to 5,375 s each on 4 vCPUs (AMD EPYC, Intel Xeon).", "r²SCAN relaxation in our DFT code, 128 runs (166 atoms): 105 to 1,311 s each on 16 vCPUs (AMD EPYC, Intel Xeon).", "HSE06 single point in our DFT code, 4 runs (166 atoms): 472 to 553 s each on 16 vCPUs (AMD EPYC)."]}